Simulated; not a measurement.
{"material": "amorphous Mg₀.₆Si₀.₄O₁.₂N₀.₁₃ on 4H-SiC", "family": "amorphous insulators on GaN and silicon carbide", "design": {"channel": "4H-SiC", "host": "Mg", "guest": "Si", "share": 0.4, "nitrogen": 0.1}, "what": "one periodic stack of amorphous Mg₀.₆Si₀.₄O₁.₂N₀.₁₃ and 4H-SiC(0001), with two interfaces", "formula": "Mg30C120H24N8O70Si140", "method": "Quenched from the melt with the learned potential PET-MAD, and partly relaxed in r²SCAN with the channel's inner planes held. The barriers use this stack's line-up, HSE06 edges for the channel, and dielectric-dependent PBE0 edges for the vibrating glass. The channel is two mirrored halves, whose backs are capped with hydrogen and face each other across a gap.", "check_against_measurements": {"summary": "Barriers for holes were compared with 18 photoemission values from three groups, mostly of simple oxides on GaN. A change of insulator within one group's values was 0.63 eV off, against 1.03 eV for predicting no change, but among the metal oxides alone it was hardly better than predicting no change. Barriers for electrons failed the same check (1.6 eV off, no better than no change), and oxynitrides, the interface's own dipole and the other properties are unchecked.", "properties": {"barrier for holes": {"bar": "missed, with an error in a change of 0.63 eV, where 0.5 was allowed and predicting no change gives 1.03", "least_change_taken_as_resolved": "0.65 eV"}}, "failed": {"barrier for electrons": "an error in a change of 1.63 eV, against a bar of 0.50 and 1.60 for predicting no change"}}, "known_limit": "Against 12 measured cases on GaN and SiC, ten of this method's conduction edges were within about 0.8 eV, as often high as low. MgO's was about 3 eV too low, and that of an oxide of Al and Ti 1.5 eV too high. So a change in the barrier for electrons between insulators was no better than predicting none.", "caveats": ["By our own rule, a cell is partly crystallised if its cations' strongest Bragg peak is over half a perfect crystal's. Glassy ones have 0.15 to 0.4 of it, and some lie between.", "The hybrid's gaps of these glasses can miss those of real films by about 2 eV either way. Silica's is 9.9 eV against a measured 8.9 (Afanas'ev and Stesmans, 2000), and MgO's barriers on GaN are 2.3 eV for holes and 0.1 for electrons, against a measured 1.2 and 2.8 (Supardan and colleagues, 2019)."], "why_null": "On GaN, this method put the conduction edge about 3 eV too low for MgO, and 1.5 eV too high for an oxide of Al and Ti, so it gives no barrier for electrons for insulators like those.", "quench_ps": 14.1, "partly_crystallised": false, "strongest_bragg_peak_of_the_cations": 0.255, "barriers_ev": {"electrons": null, "holes": 1.008}, "r2scan_gap_at_one_k_point_ev": 1.893, "largest_force_left_ev_angstrom": 0.117, "structure_from_learned_potential": {"lattice_angstrom": [[9.228, 5.328, 0.0], [-9.228, 5.328, 0.0], [0.0, 0.0, 44.98]], "sites_fractional": [["Si", 0.9972, 0.4997, 0.6072], ["Si", 0.1699, 0.8342, 0.6089], ["Si", 0.9984, 0.0003, 0.6107], ["Si", 0.1627, 0.3316, 0.6098], ["Si", 0.328, 0.6658, 0.6101], ["Si", 0.335, 0.1684, 0.6104], ["Si", 0.4988, 0.5032, 0.6113], ["Si", 0.6645, 0.8489, 0.6117], ["Si", 0.4979, 0.0079, 0.6087], ["Si", 0.666, 0.3353, 0.6073], ["Si", 0.8351, 0.6671, 0.6092], ["Si", 0.8341, 0.1711, 0.607], ["C", 0.1643, 0.6661, 0.5949], ["C", 0.3309, 0.0023, 0.5948], ["C", 0.1655, 0.1662, 0.5963], ["C", 0.3317, 0.4997, 0.5964], ["C", 0.4959, 0.8354, 0.5961], ["C", 0.4999, 0.3374, 0.5957], ["C", 0.6674, 0.6748, 0.5992], ["C", 0.8336, 0.0027, 0.5955], ["C", 0.6682, 0.171, 0.5937], ["C", 0.8321, 0.5022, 0.594], ["C", 0.0005, 0.8344, 0.5965], ["C", 0.0007, 0.3356, 0.5946], ["Si", 0.1666, 0.6667, 0.5529], ["Si", 0.3328, 0.0004, 0.5532], ["Si", 0.1665, 0.1664, 0.5538], ["Si", 0.3332, 0.4996, 0.5538], ["Si", 0.4994, 0.8334, 0.5537], ["Si", 0.4995, 0.3341, 0.5534], ["Si", 0.6665, 0.6685, 0.5543], ["Si", 0.833, 0.9998, 0.5533], ["Si", 0.6668, 0.1673, 0.5524], ["Si", 0.8331, 0.5005, 0.5524], ["Si", 0.0002, 0.8337, 0.5536], ["Si", 0.0003, 0.3336, 0.5527], ["C", 0.1667, 0.5, 0.5394], ["C", 0.3333, 0.8333, 0.5394], ["C", 0.1667, 1.0, 0.5394], ["C", 0.3333, 0.3333, 0.5394], ["C", 0.5, 0.6667, 0.5394], ["C", 0.5, 0.1667, 0.5394], ["C", 0.6667, 0.5, 0.5394], ["C", 0.8333, 0.8333, 0.5394], ["C", 0.6667, 1.0, 0.5394], ["C", 0.8333, 0.3333, 0.5394], ["C", 0.0, 0.6667, 0.5394], ["C", 0.0, 0.1667, 0.5394], ["Si", 0.1667, 0.5, 0.4973], ["Si", 0.3333, 0.8333, 0.4973], ["Si", 0.1667, 1.0, 0.4973], ["Si", 0.3333, 0.3333, 0.4973], ["Si", 0.5, 0.6667, 0.4973], ["Si", 0.5, 0.1667, 0.4973], ["Si", 0.6667, 0.5, 0.4973], ["Si", 0.8333, 0.8333, 0.4973], ["Si", 0.6667, 1.0, 0.4973], ["Si", 0.8333, 0.3333, 0.4973], ["Si", 0.0, 0.6667, 0.4973], ["Si", 0.0, 0.1667, 0.4973], ["C", 0.1667, 0.6667, 0.4833], ["C", 0.3333, 0.0, 0.4833], ["C", 0.1667, 0.1667, 0.4833], ["C", 0.3333, 0.5, 0.4833], ["C", 0.5, 0.8333, 0.4833], ["C", 0.5, 0.3333, 0.4833], ["C", 0.6667, 0.6667, 0.4833], ["C", 0.8333, 0.0, 0.4833], ["C", 0.6667, 0.1667, 0.4833], ["C", 0.8333, 0.5, 0.4833], ["C", 0.0, 0.8333, 0.4833], ["C", 0.0, 0.3333, 0.4833], ["Si", 0.1667, 0.6667, 0.4413], ["Si", 0.3333, 0.0, 0.4413], ["Si", 0.1667, 0.1667, 0.4413], ["Si", 0.3333, 0.5, 0.4413], ["Si", 0.5, 0.8333, 0.4413], ["Si", 0.5, 0.3333, 0.4413], ["Si", 0.6667, 0.6667, 0.4413], ["Si", 0.8333, 0.0, 0.4413], ["Si", 0.6667, 0.1667, 0.4413], ["Si", 0.8333, 0.5, 0.4413], ["Si", 0.0, 0.8333, 0.4413], ["Si", 0.0, 0.3333, 0.4413], ["C", 1.0, 0.5, 0.4274], ["C", 0.1667, 0.8333, 0.4274], ["C", 0.0, 0.0, 0.4274], ["C", 0.1667, 0.3333, 0.4274], ["C", 0.3333, 0.6667, 0.4274], ["C", 0.3333, 0.1667, 0.4274], ["C", 0.5, 0.5, 0.4274], ["C", 0.6667, 0.8333, 0.4274], ["C", 0.5, 1.0, 0.4274], ["C", 0.6667, 0.3333, 0.4274], ["C", 0.8333, 0.6667, 0.4274], ["C", 0.8333, 0.1667, 0.4274], ["Si", 1.0, 0.5, 0.3853], ["Si", 0.1667, 0.8333, 0.3853], ["Si", 0.0, 0.0, 0.3853], ["Si", 0.1667, 0.3333, 0.3853], ["Si", 0.3333, 0.6667, 0.3853], ["Si", 0.3333, 0.1667, 0.3853], ["Si", 0.5, 0.5, 0.3853], ["Si", 0.6667, 0.8333, 0.3853], ["Si", 0.5, 1.0, 0.3853], ["Si", 0.6667, 0.3333, 0.3853], ["Si", 0.8333, 0.6667, 0.3853], ["Si", 0.8333, 0.1667, 0.3853], ["C", 0.1667, 0.6667, 0.3713], ["C", 0.3333, 0.0, 0.3713], ["C", 0.1667, 0.1667, 0.3713], ["C", 0.3333, 0.5, 0.3713], ["C", 0.5, 0.8333, 0.3713], ["C", 0.5, 0.3333, 0.3713], ["C", 0.6667, 0.6667, 0.3713], ["C", 0.8333, 0.0, 0.3713], ["C", 0.6667, 0.1667, 0.3713], ["C", 0.8333, 0.5, 0.3713], ["C", 0.0, 0.8333, 0.3713], ["C", 0.0, 0.3333, 0.3713], ["H", 0.1667, 0.6667, 0.3475], ["H", 0.3333, 0.0, 0.3475], ["H", 0.1667, 0.1667, 0.3475], ["H", 0.3333, 0.5, 0.3475], ["H", 0.5, 0.8333, 0.3475], ["H", 0.5, 0.3333, 0.3475], ["H", 0.6667, 0.6667, 0.3475], ["H", 0.8333, 0.0, 0.3475], ["H", 0.6667, 0.1667, 0.3475], ["H", 0.8333, 0.5, 0.3475], ["H", 0.0, 0.8333, 0.3475], ["H", 0.0, 0.3333, 0.3475], ["Si", 0.9975, 0.4998, 0.0007], ["Si", 0.1683, 0.834, 0.0038], ["Si", 0.9987, 0.997, 0.9981], ["Si", 0.1719, 0.3345, 0.0002], ["Si", 0.3332, 0.67, 0.0007], ["Si", 0.3313, 0.1677, 0.9988], ["Si", 0.5063, 0.5127, 0.9996], ["Si", 0.673, 0.8493, 0.0013], ["Si", 0.497, 0.0008, 0.002], ["Si", 0.6635, 0.3355, 0.9996], ["Si", 0.8325, 0.6688, 0.0007], ["Si", 0.8402, 0.1761, 0.001], ["C", 0.1659, 0.6652, 0.0148], ["C", 0.3342, 0.0042, 0.0152], ["C", 0.1651, 0.1637, 0.0133], ["C", 0.3377, 0.5062, 0.0135], ["C", 0.5, 0.8358, 0.0144], ["C", 0.4982, 0.3385, 0.0125], ["C", 0.6707, 0.6772, 0.0141], ["C", 0.8401, 0.009, 0.0145], ["C", 0.6666, 0.1686, 0.0132], ["C", 0.831, 0.5009, 0.0139], ["C", 0.0002, 0.833, 0.014], ["C", 0.0047, 0.3383, 0.0145], ["Si", 0.1663, 0.6655, 0.0567], ["Si", 0.3336, 0.0015, 0.0568], ["Si", 0.166, 0.1656, 0.0555], ["Si", 0.3343, 0.5012, 0.0559], ["Si", 0.4999, 0.8333, 0.0565], ["Si", 0.4992, 0.3343, 0.0555], ["Si", 0.6672, 0.6685, 0.0562], ["Si", 0.8354, 0.002, 0.0563], ["Si", 0.6667, 0.1671, 0.056], ["Si", 0.8327, 0.5, 0.0561], ["Si", 0.9997, 0.8335, 0.0563], ["Si", 0.0009, 0.3339, 0.0563], ["C", 0.1667, 0.5, 0.0699], ["C", 0.3333, 0.8333, 0.0699], ["C", 0.1667, 1.0, 0.0699], ["C", 0.3333, 0.3333, 0.0699], ["C", 0.5, 0.6667, 0.0699], ["C", 0.5, 0.1667, 0.0699], ["C", 0.6667, 0.5, 0.0699], ["C", 0.8333, 0.8333, 0.0699], ["C", 0.6667, 1.0, 0.0699], ["C", 0.8333, 0.3333, 0.0699], ["C", 0.0, 0.6667, 0.0699], ["C", 0.0, 0.1667, 0.0699], ["Si", 0.1667, 0.5, 0.112], ["Si", 0.3333, 0.8333, 0.112], ["Si", 0.1667, 1.0, 0.112], ["Si", 0.3333, 0.3333, 0.112], ["Si", 0.5, 0.6667, 0.112], ["Si", 0.5, 0.1667, 0.112], ["Si", 0.6667, 0.5, 0.112], ["Si", 0.8333, 0.8333, 0.112], ["Si", 0.6667, 1.0, 0.112], ["Si", 0.8333, 0.3333, 0.112], ["Si", 0.0, 0.6667, 0.112], ["Si", 0.0, 0.1667, 0.112], ["C", 0.1667, 0.6667, 0.126], ["C", 0.3333, 0.0, 0.126], ["C", 0.1667, 0.1667, 0.126], ["C", 0.3333, 0.5, 0.126], ["C", 0.5, 0.8333, 0.126], ["C", 0.5, 0.3333, 0.126], ["C", 0.6667, 0.6667, 0.126], ["C", 0.8333, 0.0, 0.126], ["C", 0.6667, 0.1667, 0.126], ["C", 0.8333, 0.5, 0.126], ["C", 0.0, 0.8333, 0.126], ["C", 0.0, 0.3333, 0.126], ["Si", 0.1667, 0.6667, 0.1679], ["Si", 0.3333, 0.0, 0.1679], ["Si", 0.1667, 0.1667, 0.1679], ["Si", 0.3333, 0.5, 0.1679], ["Si", 0.5, 0.8333, 0.1679], ["Si", 0.5, 0.3333, 0.1679], ["Si", 0.6667, 0.6667, 0.1679], ["Si", 0.8333, 0.0, 0.1679], ["Si", 0.6667, 0.1667, 0.1679], ["Si", 0.8333, 0.5, 0.1679], ["Si", 0.0, 0.8333, 0.1679], ["Si", 0.0, 0.3333, 0.1679], ["C", 1.0, 0.5, 0.1818], ["C", 0.1667, 0.8333, 0.1818], ["C", 0.0, 0.0, 0.1818], ["C", 0.1667, 0.3333, 0.1818], ["C", 0.3333, 0.6667, 0.1818], ["C", 0.3333, 0.1667, 0.1818], ["C", 0.5, 0.5, 0.1818], ["C", 0.6667, 0.8333, 0.1818], ["C", 0.5, 1.0, 0.1818], ["C", 0.6667, 0.3333, 0.1818], ["C", 0.8333, 0.6667, 0.1818], ["C", 0.8333, 0.1667, 0.1818], ["Si", 1.0, 0.5, 0.2239], ["Si", 0.1667, 0.8333, 0.2239], ["Si", 0.0, 0.0, 0.2239], ["Si", 0.1667, 0.3333, 0.2239], ["Si", 0.3333, 0.6667, 0.2239], ["Si", 0.3333, 0.1667, 0.2239], ["Si", 0.5, 0.5, 0.2239], ["Si", 0.6667, 0.8333, 0.2239], ["Si", 0.5, 1.0, 0.2239], ["Si", 0.6667, 0.3333, 0.2239], ["Si", 0.8333, 0.6667, 0.2239], ["Si", 0.8333, 0.1667, 0.2239], ["C", 0.1667, 0.6667, 0.2379], ["C", 0.3333, 0.0, 0.2379], ["C", 0.1667, 0.1667, 0.2379], ["C", 0.3333, 0.5, 0.2379], ["C", 0.5, 0.8333, 0.2379], ["C", 0.5, 0.3333, 0.2379], ["C", 0.6667, 0.6667, 0.2379], ["C", 0.8333, 0.0, 0.2379], ["C", 0.6667, 0.1667, 0.2379], ["C", 0.8333, 0.5, 0.2379], ["C", 0.0, 0.8333, 0.2379], ["C", 0.0, 0.3333, 0.2379], ["H", 0.1667, 0.6667, 0.2617], ["H", 0.3333, 0.0, 0.2617], ["H", 0.1667, 0.1667, 0.2617], ["H", 0.3333, 0.5, 0.2617], ["H", 0.5, 0.8333, 0.2617], ["H", 0.5, 0.3333, 0.2617], ["H", 0.6667, 0.6667, 0.2617], ["H", 0.8333, 0.0, 0.2617], ["H", 0.6667, 0.1667, 0.2617], ["H", 0.8333, 0.5, 0.2617], ["H", 0.0, 0.8333, 0.2617], ["H", 0.0, 0.3333, 0.2617], ["O", 0.3967, 0.5487, 0.756], ["O", 0.1615, 0.9058, 0.6946], ["O", 0.9807, 0.4867, 0.9643], ["Si", 0.0595, 0.2476, 0.8485], ["O", 0.1358, 0.5403, 0.7871], ["O", 0.5334, 0.036, 0.8419], ["O", 0.8386, 0.1963, 0.7477], ["O", 0.3492, 0.1803, 0.6462], ["O", 0.0672, 0.5982, 0.8491], ["Si", 0.2124, 0.7447, 0.8435], ["N", 0.9943, 0.0198, 0.7828], ["O", 0.3315, 0.6897, 0.9626], ["Mg", 0.5012, 0.2378, 0.7526], ["Si", 0.6647, 0.0586, 0.6596], ["Si", 0.8286, 0.9325, 0.9423], ["O", 0.6578, 0.8943, 0.6486], ["O", 0.8281, 0.165, 0.6441], ["N", 0.9783, 0.9647, 0.9603], ["Mg", 0.4227, 0.9219, 0.7356], ["Si", 0.6498, 0.334, 0.9262], ["O", 0.1205, 0.2923, 0.7466], ["Mg", 0.7169, 0.5441, 0.7219], ["O", 0.7879, 0.3029, 0.9207], ["O", 0.6893, 0.7047, 0.7541], ["O", 0.7571, 0.0242, 0.8109], ["O", 0.1609, 0.9857, 0.7467], ["O", 0.3523, 0.7259, 0.8517], ["Mg", 0.9663, 0.8309, 0.6727], ["Mg", 0.3067, 0.5158, 0.852], ["Si", 0.8011, 0.4765, 0.7816], ["O", 0.7151, 0.3917, 0.7504], ["O", 0.8467, 0.1991, 0.964], ["O", 0.2438, 0.0621, 0.8071], ["O", 0.1439, 0.3185, 0.6462], ["Mg", 0.3203, 0.3691, 0.7294], ["Mg", 0.141, 0.9966, 0.8441], ["N", 0.9955, 0.0653, 0.8458], ["Mg", 0.86, 0.7588, 0.7802], ["O", 0.6726, 0.1231, 0.6921], ["O", 0.1734, 0.8277, 0.6452], ["Mg", 0.6288, 0.6238, 0.8222], ["O", 0.0693, 0.3771, 0.9224], ["O", 0.8151, 0.6603, 0.9641], ["Si", 0.5378, 0.7017, 0.7643], ["O", 0.6848, 0.3555, 0.6443], ["Mg", 0.6852, 0.0423, 0.7693], ["Si", 0.8347, 0.4894, 0.6593], ["O", 0.1753, 0.3204, 0.875], ["Mg", 0.7627, 0.8405, 0.7196], ["O", 0.4481, 0.6176, 0.9055], ["Mg", 0.219, 0.4226, 0.7794], ["O", 0.9113, 0.0455, 0.7117], ["O", 0.2295, 0.7962, 0.8074], ["Si", 0.1394, 0.686, 0.7781], ["Mg", 0.8253, 0.0357, 0.8727], ["O", 0.7067, 0.5344, 0.7979], ["Mg", 0.1174, 0.9094, 0.936], ["O", 0.8775, 0.7432, 0.7104], ["Mg", 0.0443, 0.7325, 0.7273], ["Si", 0.9353, 0.3506, 0.9414], ["N", 0.4991, 0.183, 0.9136], ["Mg", 0.4189, 0.9783, 0.8833], ["O", 0.1454, 0.3628, 0.8218], ["O", 0.8147, 0.463, 0.6937], ["O", 0.477, 0.9787, 0.9649], ["Mg", 0.6564, 0.0783, 0.9364], ["O", 0.9746, 0.4852, 0.6442], ["O", 0.5334, 0.7218, 0.8003], ["Si", 0.6781, 0.6062, 0.9411], ["Mg", 0.5502, 0.8546, 0.8324], ["O", 0.2294, 0.7743, 0.7494], ["Mg", 0.7277, 0.1863, 0.8281], ["O", 0.3183, 0.2433, 0.7652], ["O", 0.483, 0.512, 0.8501], ["O", 0.3108, 0.6576, 0.646], ["O", 0.2053, 0.1753, 0.7009], ["Si", 0.3498, 0.1894, 0.9261], ["Mg", 0.4725, 0.7618, 0.6731], ["O", 0.6571, 0.8407, 0.869], ["O", 0.9858, 0.9906, 0.6472], ["Si", 0.2371, 0.0561, 0.7149], ["O", 0.2782, 0.8586, 0.9179], ["Mg", 0.9818, 0.1497, 0.6717], ["N", 0.5138, 0.0398, 0.6451], ["O", 0.6527, 0.3291, 0.9636], ["O", 0.8485, 0.6455, 0.6467], ["O", 0.8159, 0.3612, 0.8037], ["O", 0.3259, 0.1482, 0.9626], ["Si", 0.1743, 0.0882, 0.7764], ["Mg", 0.5079, 0.1943, 0.6752], ["Si", 0.8927, 0.9851, 0.8133], ["O", 0.3794, 0.8518, 0.6926], ["O", 0.8584, 0.0492, 0.9162], ["O", 0.492, 0.5012, 0.6479], ["O", 0.8182, 0.8119, 0.8195], ["Mg", 0.0068, 0.4457, 0.8212], ["O", 0.5151, 0.0722, 0.7719], ["Mg", 0.7984, 0.3007, 0.7166], ["O", 0.1871, 0.8302, 0.9676], ["Si", 0.5735, 0.7803, 0.8999], ["Si", 0.2236, 0.8017, 0.6785], ["O", 0.3275, 0.4886, 0.6907], ["Si", 0.9719, 0.2036, 0.7288], ["Mg", 0.4934, 0.4584, 0.8888], ["O", 0.5663, 0.8541, 0.7477], ["O", 0.9025, 0.2443, 0.8542], ["O", 0.4081, 0.105, 0.7165], ["Mg", 0.2987, 0.3035, 0.6678], ["O", 0.351, 0.3401, 0.9202], ["N", 0.9608, 0.639, 0.7714], ["Mg", 0.1153, 0.2206, 0.9139], ["O", 0.1929, 0.0758, 0.9109], ["O", 0.5306, 0.5491, 0.9629], ["Mg", 0.3026, 0.4924, 0.9362], ["O", 0.6916, 0.898, 0.9655], ["Si", 0.3304, 0.8371, 0.9492], ["Mg", 0.1428, 0.486, 0.6762], ["O", 0.9904, 0.3084, 0.6991], ["O", 0.5448, 0.9053, 0.9126], ["O", 0.1077, 0.6464, 0.6915], ["N", 0.6675, 0.4922, 0.9153], ["O", 0.1912, 0.3407, 0.9654], ["O", 0.717, 0.7683, 0.9238], ["N", 0.516, 0.4058, 0.7038], ["Mg", 0.394, 0.0092, 0.8075], ["O", 0.2324, 0.893, 0.8593], ["Si", 0.5002, 0.5331, 0.6858], ["O", 0.5995, 0.704, 0.6921]]}, "structure_after_r2scan": {"lattice_angstrom": [[9.228, 5.328, 0.0], [-9.228, 5.328, 0.0], [0.0, 0.0, 44.98]], "sites_fractional": [["Si", 0.9962, 0.4953, 0.6069], ["Si", 0.1694, 0.8297, 0.6085], ["Si", 0.9971, 0.995, 0.6103], ["Si", 0.1605, 0.3268, 0.6095], ["Si", 0.3268, 0.6617, 0.6097], ["Si", 0.3334, 0.1648, 0.6096], ["Si", 0.4976, 0.4981, 0.6103], ["Si", 0.6621, 0.8422, 0.6111], ["Si", 0.4969, 0.0052, 0.6091], ["Si", 0.6655, 0.3322, 0.6071], ["Si", 0.8345, 0.6621, 0.6095], ["Si", 0.8308, 0.1658, 0.6069], ["C", 0.1633, 0.6621, 0.5945], ["C", 0.33, 0.9987, 0.5946], ["C", 0.1639, 0.1624, 0.5959], ["C", 0.3304, 0.4959, 0.5961], ["C", 0.4946, 0.8322, 0.5958], ["C", 0.4994, 0.3337, 0.5951], ["C", 0.6671, 0.6704, 0.5988], ["C", 0.8321, 0.9984, 0.5953], ["C", 0.6667, 0.1677, 0.5936], ["C", 0.8315, 0.4989, 0.5937], ["C", 0.9997, 0.8298, 0.5963], ["C", 0.9984, 0.3309, 0.5944], ["Si", 0.1664, 0.6659, 0.553], ["Si", 0.3328, 0.9998, 0.5532], ["Si", 0.1662, 0.1657, 0.5538], ["Si", 0.3327, 0.4989, 0.5538], ["Si", 0.499, 0.833, 0.5538], ["Si", 0.4995, 0.3333, 0.5533], ["Si", 0.6667, 0.6679, 0.5544], ["Si", 0.8328, 0.9992, 0.5534], ["Si", 0.6666, 0.1668, 0.5526], ["Si", 0.8331, 0.5, 0.5525], ["Si", 0.0, 0.8328, 0.5537], ["Si", 0.9999, 0.3328, 0.5528], ["C", 0.1667, 0.5, 0.5394], ["C", 0.3333, 0.8333, 0.5394], ["C", 0.1667, 1.0, 0.5394], ["C", 0.3333, 0.3333, 0.5394], ["C", 0.5, 0.6667, 0.5394], ["C", 0.5, 0.1667, 0.5394], ["C", 0.6667, 0.5, 0.5394], ["C", 0.8333, 0.8333, 0.5394], ["C", 0.6667, 1.0, 0.5394], ["C", 0.8333, 0.3333, 0.5394], ["C", 0.0, 0.6667, 0.5394], ["C", 0.0, 0.1667, 0.5394], ["Si", 0.1667, 0.5, 0.4973], ["Si", 0.3333, 0.8333, 0.4973], ["Si", 0.1667, 1.0, 0.4973], ["Si", 0.3333, 0.3333, 0.4973], ["Si", 0.5, 0.6667, 0.4973], ["Si", 0.5, 0.1667, 0.4973], ["Si", 0.6667, 0.5, 0.4973], ["Si", 0.8333, 0.8333, 0.4973], ["Si", 0.6667, 1.0, 0.4973], ["Si", 0.8333, 0.3333, 0.4973], ["Si", 0.0, 0.6667, 0.4973], ["Si", 0.0, 0.1667, 0.4973], ["C", 0.1667, 0.6667, 0.4833], ["C", 0.3333, 0.0, 0.4833], ["C", 0.1667, 0.1667, 0.4833], ["C", 0.3333, 0.5, 0.4833], ["C", 0.5, 0.8333, 0.4833], ["C", 0.5, 0.3333, 0.4833], ["C", 0.6667, 0.6667, 0.4833], ["C", 0.8333, 0.0, 0.4833], ["C", 0.6667, 0.1667, 0.4833], ["C", 0.8333, 0.5, 0.4833], ["C", 0.0, 0.8333, 0.4833], ["C", 0.0, 0.3333, 0.4833], ["Si", 0.1667, 0.6667, 0.4413], ["Si", 0.3333, 0.0, 0.4413], ["Si", 0.1667, 0.1667, 0.4413], ["Si", 0.3333, 0.5, 0.4413], ["Si", 0.5, 0.8333, 0.4413], ["Si", 0.5, 0.3333, 0.4413], ["Si", 0.6667, 0.6667, 0.4413], ["Si", 0.8333, 0.0, 0.4413], ["Si", 0.6667, 0.1667, 0.4413], ["Si", 0.8333, 0.5, 0.4413], ["Si", 0.0, 0.8333, 0.4413], ["Si", 0.0, 0.3333, 0.4413], ["C", 1.0, 0.5, 0.4274], ["C", 0.1667, 0.8333, 0.4274], ["C", 0.0, 0.0, 0.4274], ["C", 0.1667, 0.3333, 0.4274], ["C", 0.3333, 0.6667, 0.4274], ["C", 0.3333, 0.1667, 0.4274], ["C", 0.5, 0.5, 0.4274], ["C", 0.6667, 0.8333, 0.4274], ["C", 0.5, 1.0, 0.4274], ["C", 0.6667, 0.3333, 0.4274], ["C", 0.8333, 0.6667, 0.4274], ["C", 0.8333, 0.1667, 0.4274], ["Si", 1.0, 0.5, 0.3853], ["Si", 0.1667, 0.8333, 0.3853], ["Si", 0.0, 0.0, 0.3853], ["Si", 0.1667, 0.3333, 0.3853], ["Si", 0.3333, 0.6667, 0.3853], ["Si", 0.3333, 0.1667, 0.3853], ["Si", 0.5, 0.5, 0.3853], ["Si", 0.6667, 0.8333, 0.3853], ["Si", 0.5, 1.0, 0.3853], ["Si", 0.6667, 0.3333, 0.3853], ["Si", 0.8333, 0.6667, 0.3853], ["Si", 0.8333, 0.1667, 0.3853], ["C", 0.1667, 0.6667, 0.3713], ["C", 0.3333, 0.0, 0.3713], ["C", 0.1667, 0.1667, 0.3713], ["C", 0.3333, 0.5, 0.3713], ["C", 0.5, 0.8333, 0.3713], ["C", 0.5, 0.3333, 0.3713], ["C", 0.6667, 0.6667, 0.3713], ["C", 0.8333, 0.0, 0.3713], ["C", 0.6667, 0.1667, 0.3713], ["C", 0.8333, 0.5, 0.3713], ["C", 0.0, 0.8333, 0.3713], ["C", 0.0, 0.3333, 0.3713], ["H", 0.1667, 0.6667, 0.3475], ["H", 0.3333, 0.0, 0.3475], ["H", 0.1667, 0.1667, 0.3475], ["H", 0.3333, 0.5, 0.3475], ["H", 0.5, 0.8333, 0.3475], ["H", 0.5, 0.3333, 0.3475], ["H", 0.6667, 0.6667, 0.3475], ["H", 0.8333, 0.0, 0.3475], ["H", 0.6667, 0.1667, 0.3475], ["H", 0.8333, 0.5, 0.3475], ["H", 0.0, 0.8333, 0.3475], ["H", 0.0, 0.3333, 0.3475], ["Si", 0.9979, 0.497, 0.0003], ["Si", 0.1677, 0.8317, 0.0033], ["Si", 0.9987, 0.9959, 0.9983], ["Si", 0.1718, 0.3323, 0.0001], ["Si", 0.333, 0.6665, 0.0009], ["Si", 0.3317, 0.1657, 0.999], ["Si", 0.5065, 0.5098, 0.9996], ["Si", 0.6728, 0.8463, 0.0009], ["Si", 0.4965, 0.9973, 0.0012], ["Si", 0.6651, 0.335, 0.9997], ["Si", 0.8328, 0.6667, 0.0007], ["Si", 0.8396, 0.1732, 0.0001], ["C", 0.1657, 0.6635, 0.0146], ["C", 0.3341, 0.0015, 0.0149], ["C", 0.1657, 0.1625, 0.0136], ["C", 0.3377, 0.5037, 0.0137], ["C", 0.5002, 0.8335, 0.0143], ["C", 0.499, 0.3365, 0.0127], ["C", 0.6708, 0.675, 0.0141], ["C", 0.8392, 0.007, 0.0145], ["C", 0.6662, 0.1665, 0.0126], ["C", 0.8325, 0.4998, 0.014], ["C", 0.0006, 0.8315, 0.014], ["C", 0.0041, 0.3355, 0.0144], ["Si", 0.166, 0.6651, 0.0564], ["Si", 0.3336, 0.0008, 0.0564], ["Si", 0.1659, 0.1652, 0.0555], ["Si", 0.3344, 0.5008, 0.0558], ["Si", 0.5001, 0.8329, 0.0563], ["Si", 0.4992, 0.3339, 0.0554], ["Si", 0.6673, 0.6683, 0.056], ["Si", 0.8353, 0.0019, 0.056], ["Si", 0.6664, 0.1664, 0.0556], ["Si", 0.8331, 0.4999, 0.056], ["Si", 0.9999, 0.8331, 0.0561], ["Si", 0.0007, 0.3333, 0.056], ["C", 0.1667, 0.5, 0.0699], ["C", 0.3333, 0.8333, 0.0699], ["C", 0.1667, 1.0, 0.0699], ["C", 0.3333, 0.3333, 0.0699], ["C", 0.5, 0.6667, 0.0699], ["C", 0.5, 0.1667, 0.0699], ["C", 0.6667, 0.5, 0.0699], ["C", 0.8333, 0.8333, 0.0699], ["C", 0.6667, 1.0, 0.0699], ["C", 0.8333, 0.3333, 0.0699], ["C", 0.0, 0.6667, 0.0699], ["C", 0.0, 0.1667, 0.0699], ["Si", 0.1667, 0.5, 0.112], ["Si", 0.3333, 0.8333, 0.112], ["Si", 0.1667, 1.0, 0.112], ["Si", 0.3333, 0.3333, 0.112], ["Si", 0.5, 0.6667, 0.112], ["Si", 0.5, 0.1667, 0.112], ["Si", 0.6667, 0.5, 0.112], ["Si", 0.8333, 0.8333, 0.112], ["Si", 0.6667, 1.0, 0.112], ["Si", 0.8333, 0.3333, 0.112], ["Si", 0.0, 0.6667, 0.112], ["Si", 0.0, 0.1667, 0.112], ["C", 0.1667, 0.6667, 0.126], ["C", 0.3333, 0.0, 0.126], ["C", 0.1667, 0.1667, 0.126], ["C", 0.3333, 0.5, 0.126], ["C", 0.5, 0.8333, 0.126], ["C", 0.5, 0.3333, 0.126], ["C", 0.6667, 0.6667, 0.126], ["C", 0.8333, 0.0, 0.126], ["C", 0.6667, 0.1667, 0.126], ["C", 0.8333, 0.5, 0.126], ["C", 0.0, 0.8333, 0.126], ["C", 0.0, 0.3333, 0.126], ["Si", 0.1667, 0.6667, 0.1679], ["Si", 0.3333, 0.0, 0.1679], ["Si", 0.1667, 0.1667, 0.1679], ["Si", 0.3333, 0.5, 0.1679], ["Si", 0.5, 0.8333, 0.1679], ["Si", 0.5, 0.3333, 0.1679], ["Si", 0.6667, 0.6667, 0.1679], ["Si", 0.8333, 0.0, 0.1679], ["Si", 0.6667, 0.1667, 0.1679], ["Si", 0.8333, 0.5, 0.1679], ["Si", 0.0, 0.8333, 0.1679], ["Si", 0.0, 0.3333, 0.1679], ["C", 1.0, 0.5, 0.1818], ["C", 0.1667, 0.8333, 0.1818], ["C", 0.0, 0.0, 0.1818], ["C", 0.1667, 0.3333, 0.1818], ["C", 0.3333, 0.6667, 0.1818], ["C", 0.3333, 0.1667, 0.1818], ["C", 0.5, 0.5, 0.1818], ["C", 0.6667, 0.8333, 0.1818], ["C", 0.5, 1.0, 0.1818], ["C", 0.6667, 0.3333, 0.1818], ["C", 0.8333, 0.6667, 0.1818], ["C", 0.8333, 0.1667, 0.1818], ["Si", 1.0, 0.5, 0.2239], ["Si", 0.1667, 0.8333, 0.2239], ["Si", 0.0, 0.0, 0.2239], ["Si", 0.1667, 0.3333, 0.2239], ["Si", 0.3333, 0.6667, 0.2239], ["Si", 0.3333, 0.1667, 0.2239], ["Si", 0.5, 0.5, 0.2239], ["Si", 0.6667, 0.8333, 0.2239], ["Si", 0.5, 1.0, 0.2239], ["Si", 0.6667, 0.3333, 0.2239], ["Si", 0.8333, 0.6667, 0.2239], ["Si", 0.8333, 0.1667, 0.2239], ["C", 0.1667, 0.6667, 0.2379], ["C", 0.3333, 0.0, 0.2379], ["C", 0.1667, 0.1667, 0.2379], ["C", 0.3333, 0.5, 0.2379], ["C", 0.5, 0.8333, 0.2379], ["C", 0.5, 0.3333, 0.2379], ["C", 0.6667, 0.6667, 0.2379], ["C", 0.8333, 0.0, 0.2379], ["C", 0.6667, 0.1667, 0.2379], ["C", 0.8333, 0.5, 0.2379], ["C", 0.0, 0.8333, 0.2379], ["C", 0.0, 0.3333, 0.2379], ["H", 0.1667, 0.6667, 0.2617], ["H", 0.3333, 0.0, 0.2617], ["H", 0.1667, 0.1667, 0.2617], ["H", 0.3333, 0.5, 0.2617], ["H", 0.5, 0.8333, 0.2617], ["H", 0.5, 0.3333, 0.2617], ["H", 0.6667, 0.6667, 0.2617], ["H", 0.8333, 0.0, 0.2617], ["H", 0.6667, 0.1667, 0.2617], ["H", 0.8333, 0.5, 0.2617], ["H", 0.0, 0.8333, 0.2617], ["H", 0.0, 0.3333, 0.2617], ["O", 0.4039, 0.5168, 0.7544], ["O", 0.1707, 0.8892, 0.6941], ["O", 0.9849, 0.4821, 0.9639], ["Si", 0.0594, 0.2115, 0.8471], ["O", 0.1384, 0.4992, 0.7836], ["O", 0.5287, 0.9982, 0.84], ["O", 0.8431, 0.1684, 0.7473], ["O", 0.3461, 0.1744, 0.6452], ["O", 0.0878, 0.539, 0.847], ["Si", 0.2093, 0.7012, 0.8418], ["N", 0.9946, 0.9827, 0.7825], ["O", 0.3281, 0.681, 0.9631], ["Mg", 0.503, 0.2035, 0.7547], ["Si", 0.6568, 0.0413, 0.6601], ["Si", 0.8299, 0.9339, 0.9425], ["O", 0.6502, 0.8803, 0.648], ["O", 0.8196, 0.1534, 0.6439], ["N", 0.9782, 0.9641, 0.9608], ["Mg", 0.4277, 0.8932, 0.7346], ["Si", 0.657, 0.3406, 0.9268], ["O", 0.1261, 0.262, 0.7454], ["Mg", 0.7191, 0.5211, 0.7214], ["O", 0.793, 0.3073, 0.9205], ["O", 0.694, 0.6718, 0.7531], ["O", 0.7566, 0.9874, 0.8097], ["O", 0.168, 0.9598, 0.7462], ["O", 0.3614, 0.7097, 0.8528], ["Mg", 0.9759, 0.8279, 0.6732], ["Mg", 0.2913, 0.4852, 0.8513], ["Si", 0.8007, 0.4421, 0.7806], ["O", 0.7119, 0.3601, 0.7493], ["O", 0.8483, 0.1938, 0.9631], ["O", 0.2447, 0.0224, 0.8063], ["O", 0.1386, 0.3089, 0.6458], ["Mg", 0.3275, 0.3416, 0.7283], ["Mg", 0.1339, 0.9545, 0.8424], ["N", 0.9945, 0.0296, 0.8453], ["Mg", 0.8628, 0.7238, 0.7803], ["O", 0.6782, 0.0915, 0.6937], ["O", 0.1744, 0.8181, 0.6447], ["Mg", 0.6253, 0.5867, 0.8219], ["O", 0.071, 0.3691, 0.9218], ["O", 0.8178, 0.6592, 0.9641], ["Si", 0.5428, 0.6696, 0.7632], ["O", 0.6847, 0.3527, 0.6439], ["Mg", 0.6903, 0.0104, 0.7683], ["Si", 0.8362, 0.4813, 0.6596], ["O", 0.1678, 0.2912, 0.8743], ["Mg", 0.7681, 0.8173, 0.7196], ["O", 0.4535, 0.6104, 0.9067], ["Mg", 0.2303, 0.3849, 0.7787], ["O", 0.9171, 0.023, 0.7098], ["O", 0.2283, 0.7519, 0.806], ["Si", 0.1402, 0.6456, 0.776], ["Mg", 0.8271, 0.0102, 0.8718], ["O", 0.7077, 0.5001, 0.7975], ["Mg", 0.1059, 0.9006, 0.9364], ["O", 0.8842, 0.7227, 0.7096], ["Mg", 0.0497, 0.7097, 0.7261], ["Si", 0.9375, 0.3447, 0.9411], ["N", 0.5086, 0.185, 0.916], ["Mg", 0.4045, 0.9058, 0.8783], ["O", 0.1475, 0.3189, 0.8196], ["O", 0.8194, 0.4428, 0.6936], ["O", 0.4713, 0.9684, 0.9641], ["Mg", 0.625, 0.0801, 0.9314], ["O", 0.9727, 0.4758, 0.6435], ["O", 0.5343, 0.6875, 0.7991], ["Si", 0.6798, 0.6048, 0.9414], ["Mg", 0.5573, 0.8221, 0.831], ["O", 0.2324, 0.7428, 0.7483], ["Mg", 0.7227, 0.1497, 0.8264], ["O", 0.3202, 0.2148, 0.7662], ["O", 0.473, 0.4871, 0.8497], ["O", 0.3091, 0.6507, 0.6456], ["O", 0.2179, 0.1567, 0.7011], ["Si", 0.3531, 0.1813, 0.9265], ["Mg", 0.4716, 0.7341, 0.6736], ["O", 0.6622, 0.8136, 0.8682], ["O", 0.9845, 0.9819, 0.6466], ["Si", 0.247, 0.0358, 0.715], ["O", 0.2849, 0.8378, 0.9167], ["Mg", 0.9658, 0.1323, 0.6702], ["N", 0.5134, 0.0383, 0.6456], ["O", 0.6619, 0.3383, 0.9639], ["O", 0.8509, 0.6387, 0.6469], ["O", 0.8133, 0.3234, 0.8016], ["O", 0.3263, 0.144, 0.9631], ["Si", 0.1755, 0.0553, 0.7764], ["Mg", 0.5058, 0.1985, 0.6751], ["Si", 0.8921, 0.9485, 0.8129], ["O", 0.3852, 0.8337, 0.6915], ["O", 0.8735, 0.0427, 0.9146], ["O", 0.4917, 0.4936, 0.6466], ["O", 0.8172, 0.775, 0.8194], ["Mg", 0.0066, 0.3956, 0.8167], ["O", 0.5183, 0.0366, 0.7713], ["Mg", 0.7999, 0.276, 0.7167], ["O", 0.1831, 0.8246, 0.9666], ["Si", 0.5828, 0.7693, 0.8998], ["Si", 0.2302, 0.7853, 0.6768], ["O", 0.3332, 0.4747, 0.69], ["Si", 0.9765, 0.1785, 0.7281], ["Mg", 0.4922, 0.4486, 0.8892], ["O", 0.5723, 0.822, 0.7463], ["O", 0.9019, 0.2102, 0.8508], ["O", 0.4179, 0.0871, 0.7168], ["Mg", 0.2867, 0.2859, 0.6676], ["O", 0.349, 0.3292, 0.92], ["N", 0.9619, 0.6015, 0.7701], ["Mg", 0.1105, 0.2046, 0.9138], ["O", 0.1988, 0.0631, 0.9113], ["O", 0.5323, 0.5453, 0.963], ["Mg", 0.299, 0.4819, 0.9354], ["O", 0.6909, 0.8937, 0.9652], ["Si", 0.3238, 0.8244, 0.9494], ["Mg", 0.1424, 0.4686, 0.6767], ["O", 0.9929, 0.2883, 0.6993], ["O", 0.5603, 0.9036, 0.9088], ["O", 0.1122, 0.6307, 0.69], ["N", 0.6727, 0.496, 0.9149], ["O", 0.1926, 0.3367, 0.9655], ["O", 0.7201, 0.7665, 0.9241], ["N", 0.5211, 0.3841, 0.7004], ["Mg", 0.3915, 0.9668, 0.8057], ["O", 0.2092, 0.8378, 0.8581], ["Si", 0.5052, 0.5142, 0.6843], ["O", 0.6078, 0.6845, 0.6911]]}, "definitions": "The barrier for holes is the channel's valence edge less the insulator's, and that for electrons is the insulator's conduction edge less the channel's. By our own rule, the glass's valence edge passes over one filled level for every 20 anions, which in oxides usually puts it 0.2 to 0.7 eV under the highest, and with nitrogen can put it further. Its conduction edge passes over up to as many empty levels that are spread over fewer than ten atoms.", "run_times": ["r²SCAN and HSE06 on the channel's crystal (8 atoms): 8 s on 16 vCPUs (Intel Xeon).", "melt, quench and vibrations of the glass with PET-MAD, 6 runs (128 atoms): 2,172 to 3,231 s each on 4 vCPUs (AMD EPYC).", "r²SCAN relaxation of the glass in the DFT code, 6 runs (128 atoms): 153 to 487 s each on 16 vCPUs (AMD EPYC, Intel Xeon).", "levels of the glass in the DFT code, once with HSE06 and twice with dielectric-dependent PBE0, 6 runs (128 atoms): 272 to 556 s each on 16 vCPUs (AMD EPYC).", "melt and quench of the insulator on the channel with PET-MAD, 10 runs (296 atoms): 1,374 to 2,069 s each on 16 vCPUs (AMD EPYC).", "r²SCAN relaxation of the stack in the DFT code, 10 runs (392 atoms): 215 to 770 s each on 16 vCPUs (AMD EPYC, Intel Xeon)."]}